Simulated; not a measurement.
{"formula": "BiTi2Se6", "space_group": "C2/m", "property": "one free layer's structure and bands, and the energy to peel it off the crystal", "method": {"name": "r²SCAN+rVV10", "program": "dft", "known_error": "In our tests its exfoliation energies lay within the wide scatter of measurements for three crystals and 35% under the one measurement for a fourth, and of gapless layers only graphene has been compared, whose work function it put 0.3 eV too low."}, "notes": ["The layer's values leave out spin–orbit coupling.", "The shortest contact between the crystal's layers is Se–Se.", "The layer was relaxed with about 14 Å of vacuum between its images, keeping its symmetry, and wasn't tested for distortions or unstable vibrations. Its cell is converged to about 0.3% by its stress, with any steps made between relaxations in fixed cells.", "The space group and the ground state are the bulk crystal's, as are the sizes of the errors in the later notes, though their warnings about the method hold for the layer too."], "caution": "Some of these results are doubtful; see the notes after them.", "values": {"exfoliation_energy_meV_per_Å2": 18.5, "exfoliation_energy_meV_per_atom": 75, "exfoliation_energy_from_a_better_stacking_meV_per_Å2": 20.5, "layer_band_gap_eV": 0.0, "layer_states_at_fermi_level_per_eV_per_atom": 0.27, "layer_work_function_eV": 6.0, "layer_magnetic_order": "none", "layer_thickness_between_outermost_nuclei_Å": 3.31, "layer_strain_when_freed_percent": {"least": -0.9, "greatest": -0.5}, "layer_spacing_in_the_crystal_Å": 6.12, "shortest_contact_between_layers_Å": 3.16}, "structure": {"free_layer": {"layer_group_in_its_standard_setting": "c2/m11", "cell": {"a": 3.627, "b": 10.033, "gamma": 100.42}, "columns": ["element", "x", "y", "height_Å"], "atoms": [["Ti", 0.6712, 0.3424, -0.022], ["Ti", 0.3288, 0.6576, 0.022], ["Bi", 0.0, 0.0, 0.0], ["Se", 0.574, 0.1481, -1.653], ["Se", 0.8765, 0.753, -1.523], ["Se", 0.2245, 0.4491, -1.52], ["Se", 0.7754, 0.5509, 1.52], ["Se", 0.1235, 0.247, 1.523], ["Se", 0.426, 0.8519, 1.653]], "relaxed_in": "r²SCAN+rVV10"}, "bulk_crystal": {"cell": {"a": 16.685, "b": 3.646, "c": 7.466, "beta": 102.12}, "sites": [["Ti", "4i", 0.3283, 0, 0.6549], ["Bi", "2a", 0, 0, 0], ["Se", "4i", 0.1757, 0, 0.1073], ["Se", "4i", 0.1717, 0, 0.5897], ["Se", "4i", 0.4853, 0, 0.7022]], "relaxed_in": "r²SCAN+rVV10", "starting_structure": "a guess, made by putting other elements into a known structure and scaling its cell"}}, "ground_state": {"method": "r²SCAN+rVV10", "program": "dft", "energy_above_hull_meV_per_atom": 92, "magnetic_order": "none"}, "notes_on_the_results": {"notes": ["By an estimate from runs of rigid layers, the crystal would gain 2.0 meV/Å² by sliding its layers to another stacking."]}, "run_times": {"this_property": ["r²SCAN+rVV10 single point, 18 runs (9 atoms): from 11 s (90 k-points, cell with vacuum) to 69 s (990 k-points) on 16 vCPUs, summing to 9.8 min.", "r²SCAN+rVV10 relaxation in a fixed cell, 4 runs (9 atoms, 90 k-points, cell with vacuum): from 18 s to 70 s (both of those: 5 steps) on 16 vCPUs, summing to 2.2 min.", "r²SCAN+rVV10 single point with band energies (9 atoms, 90 k-points, bands at 123 k-points, cell with vacuum): 25 s on 16 vCPUs (AMD EPYC).", "Together these used 3.3 vCPU-hours."]}}